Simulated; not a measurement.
{"subject": "Diffusion of one O adatom on Re(0001)", "series": ["Adatoms on Re(0001), in which the adatom changes", "O adatoms on metals' close-packed faces, in which the substrate's metal changes"], "substrate": "The cell has Re₆₄ and one adatom, in 11.01 × 11.01 Å at 60°, and is 22.2 Å high. It was cut from the hcp crystal (a = 2.752 Å in r²SCAN+rVV10, and r²SCAN+rVV10's c/a of 1.618), with close-packed rows along x, and its lowest 32 atoms are held. The clean slab was relaxed in each semilocal method, also from one random shake, which found nothing lower by over 0.02 eV. No other reconstruction was tried, whatever the real face does.", "method": {"r²SCAN+rVV10": "Plane-wave PAW in the DFT code, with a cutoff of 570 eV (the middle of a smooth one), 3 × 3 k-points centred on Γ, Gaussian smearing of 0.15 eV extrapolated to zero, and a dipole correction. Sites and saddles were run without spin, unless a test of each found a lower magnetic state. Each site and saddle is converged to 0.03 eV/Å on DFT's own forces, and each saddle's DFT curvature along its path is negative or nearly zero, unless a doubt says otherwise. Forces had an SCF tolerance of 1e-6 eV an atom, which is looser than the default. Each energy had the default, and the program's search for lower electronic states.", "PBEsol": "Converged in the same way at its own lattice constant (-0.0%), with a cutoff of 510 eV. Its points began at r²SCAN+rVV10's, and it had no search of its own for other sites or paths.", "RPBE": "Converged in the same way at its own lattice constant (+1.2%), with a cutoff of 510 eV. Its points began at r²SCAN+rVV10's, and it had no search of its own for other sites or paths.", "search": "The learned potential PET-MAD-S v1.6.0, corrected to this case's 15 r²SCAN+rVV10 points, proposed the structures. From 6 unlike places it found 3 sites and traced 2 paths between sites. Exchange with the surface's atoms isn't covered. Every energy here is DFT's, but which sites a saddle joins, and the stability of each point in other directions, rest on that corrected potential.", "left_out": "The energies have no zero-point or thermal part, and no spin–orbit coupling. The cell is neutral, and the surface has no defects but those named."}, "known_errors": ["Against 87 measured barriers on flat faces, mostly of metals, r²SCAN+rVV10's median error is 26% (0.08 eV), more often too high than too low, which misses our mark of 20%. Between cases that share an adatom or a substrate and differ by over 0.1 eV, it has the right order in 169 of 186 pairs, with a mean error of 47% of the mean difference. The measurements have errors too, and those of different laboratories sometimes differ severalfold. On the 67 that all three have, the median errors are 25% in r²SCAN+rVV10, 26% in PBEsol and 19% in RPBE.", "Against 26 measured adsorption energies of metal atoms, nearly all on metals, r²SCAN+rVV10's median error is 26% (0.53 eV; always guessing the measured median gives 15%), and it binds too strongly in 21. That misses our mark of 10%.", "A harder search from other starts, begun on another potential, was made for 24 random cases of this sort. It changed none of 31 barriers by over 0.03 eV, and 2 more had a value in only one of the searches. Rearranged structures are only met by chance, and it met one over 0.1 eV below the usual search's lowest in 1 of those cases. In one its lowest site was 1.6 eV (20%) higher.", "In 15 random cases on flat metals, two more layers with a finer k-mesh and more vacuum changed barriers by a mean of 0.01 eV (2% of their mean size) and at most 0.03 eV, and adsorption energies by a mean of 0.04 eV (1% or less of their mean size) and at most 0.14 eV. In 1 case the larger cell gave no barrier. In one more the two cells' lowest sites were unlike structures, 2.8 eV apart.", "In 11 random cases on flat metals, a wider cell changed barriers by a mean of 0.01 eV (3% of their mean size) and at most 0.07 eV, and adsorption energies by a mean of 0.04 eV (1% of their mean size) and at most 0.11 eV. In one more the two cells' lowest sites were unlike structures, 1.1 eV apart."], "meanings": "An adsorption energy is from the clean slab and the free atom, and is negative where the atom binds. A barrier for hopping is the highest saddle on the lowest route that was found from the adatom's lowest site to a copy of it, less that site's energy. A structure counts as rearranged, and not as a site, if an atom of the slab has left its place, or if the adatom lies over 2 Å below where it would touch the slab from above (by covalent radii).", "energies_eV": {"barrier for hopping, in the easiest direction": {"r²SCAN+rVV10": 0.903, "PBEsol": 0.884, "RPBE": 0.777}, "adsorption energy": {"r²SCAN+rVV10": -6.749, "PBEsol": -7.231, "RPBE": -6.193}}, "agreement_between_methods": ["The barrier for hopping spans 0.126 eV among these 3 methods, or 15% of their mean size.", "The adsorption energy spans 1.038 eV among these 3 methods, or 15% of their mean size.", "They agree on the sign of each energy that more than one of them gives."], "rates_per_second": {"about": "At 25, 100, 250 and 400 °C, for crossing one copy of that saddle from the site that its barrier counts from, by transition-state theory with no tunnelling or recrossing. Every method takes r²SCAN+rVV10's prefactors, which treat the adatom alone, on a held slab, as a quantum harmonic oscillator. The prefactors haven't been checked against measurements, and an error of 0.1 eV in a barrier changes a rate 49-fold at 25 °C and 5.6-fold at 400 °C.", "hopping, in the easiest direction": {"prefactor": "1.3e13, 1.2e13, 1.2e13, 1.2e13 (from vibrations of 12.4, 12.4 and 16.1 THz at the site, and 13.4 and 16.4 THz across the saddle)", "r²SCAN+rVV10": "6.9e-3, 7.8e0, 2.3e4, 2.0e6", "PBEsol": "1.5e-2, 1.4e1, 3.6e4, 2.8e6", "RPBE": "9.4e-1, 3.9e2, 3.8e5, 1.8e7", "fastest_over_slowest": "1.3e2, 50, 16, 8.8"}}, "routes_in_r²SCAN+rVV10": {"barrier for hopping, in the easiest direction": "Routes of this height span the whole plane. On the corrected potential one of them has 2 moves, of 1.6 and 1.6 Å, and advances by (-2.8, 0.0) Å."}, "sites_and_saddles_in_r²SCAN+rVV10": {"lowest site": {"place": "an hcp hollow (above an atom of the second layer)", "nearest_neighbours_A": "3 Re at 2.01", "height_over_the_clean_slab's_outermost_atom_A": 1.2, "most_displaced_atom_of_the_slab": "Re, by 0.07 Å", "adatom's_Bader_charge_e": -1.06, "adatom's_Hirshfeld_moment_muB": 0.0, "change_in_the_work_function_eV": 0.01, "atoms_around_the_adatom_A": "O 0.00 0.00 0.00; Re -1.43 -0.82 -1.15; Re 0.00 1.65 -1.15; Re 1.43 -0.82 -1.15; Re 0.00 0.00 -3.24; Re 2.79 1.61 -1.21; Re -2.79 1.61 -1.21; Re 0.00 -3.22 -1.21"}, "saddle of the hop": {"energy_over_the_lowest_site_eV": 0.903, "place": "a bridge", "nearest_neighbours_A": "2 Re at 1.94", "height_over_the_clean_slab's_outermost_atom_A": 1.37, "most_displaced_atom_of_the_slab": "Re, by 0.14 Å", "adatom's_Bader_charge_e": -1.01, "adatom's_Hirshfeld_moment_muB": 0.0, "change_in_the_work_function_eV": 0.02, "adatom's_rough_share_of_the_motion_along_the_path": 0.91, "atoms_around_the_adatom_A": "O 0.00 0.00 0.00; Re 0.62 -1.33 -1.27; Re -0.84 1.20 -1.27; Re 1.95 1.12 -1.34; Re -2.25 -1.30 -1.39; Re -0.84 -0.48 -3.40; Re 3.31 -1.29 -1.40; Re 0.54 3.51 -1.40; Re 0.54 1.90 -3.44; Re 1.91 -0.48 -3.44; Re -0.81 -3.66 -1.39; Re -3.57 1.12 -1.39"}, "other site 1": {"energy_over_the_lowest_site_eV": 0.553, "place": "an fcc hollow (above no atom of the second layer)", "nearest_neighbours_A": "3 Re at 2.03", "height_over_the_clean_slab's_outermost_atom_A": 1.33, "most_displaced_atom_of_the_slab": "Re, by 0.12 Å", "adatom's_Bader_charge_e": -1.06, "adatom's_Hirshfeld_moment_muB": 0.0, "change_in_the_work_function_eV": -0.01, "atoms_around_the_adatom_A": "O 0.00 0.00 0.00; Re 1.41 0.81 -1.21; Re 0.00 -1.63 -1.21; Re -1.41 0.81 -1.21; Re 0.00 3.21 -1.35; Re -2.78 -1.60 -1.35; Re 2.78 -1.60 -1.36; Re -1.38 -0.79 -3.37; Re 0.00 1.59 -3.37; Re 1.38 -0.79 -3.37"}}, "clean_surface": {"work_function_eV": {"r²SCAN+rVV10": 5.11, "PBEsol": 5.07, "RPBE": 4.8}, "top_layer's_d_band_centre_from_the_Fermi_level_eV": {"r²SCAN+rVV10": {"Re": -0.39}}}, "free_atom": {"moment_muB": {"r²SCAN+rVV10": 2.0, "PBEsol": 2.0, "RPBE": 2.0}}, "run_times": ["r²SCAN+rVV10 relaxation of a bulk metal in the DFT code (2 atoms): 15 s on 8 vCPUs (AMD EPYC).", "r²SCAN+rVV10 relaxation of a clean slab (64 atoms): 492 s on 16 vCPUs (AMD EPYC).", "search for sites and paths on the learned potential PET-MAD-S v1.6.0 (65 atoms): 53 s on 8 vCPUs (Intel Xeon).", "r²SCAN+rVV10 single points that steer the search in the DFT code (65 atoms): 18 s on one H100.", "search for sites and paths on the learned potential PET-MAD-S v1.6.0, corrected to the DFT points so far, 2 runs (65 atoms): 99 to 113 s each on 8 vCPUs (Intel Xeon).", "r²SCAN+rVV10 points that settle a minimum, and its search for lower states, in the DFT code, 2 runs (65 atoms): 50 to 51 s each on one H100.", "r²SCAN+rVV10 points that settle a saddle, and its search for lower states, in the DFT code (65 atoms): 57 s on one H100.", "r²SCAN+rVV10 single point of a clean slab, with the search for lower states, in the DFT code (64 atoms): 41 s on one H100.", "r²SCAN+rVV10 states of a free atom in the DFT code (1 atoms): 51 s on 8 vCPUs (AMD EPYC).", "r²SCAN+rVV10 single points for the adatom's vibrations in the DFT code, 2 runs (65 atoms): 24 to 28 s each on one H100.", "PBEsol relaxation of a bulk metal in the DFT code (2 atoms): 9 s on 8 vCPUs (AMD EPYC).", "PBEsol relaxation of a clean slab, 2 runs (64 atoms): 19 to 189 s each on 16 vCPUs (AMD EPYC).", "PBEsol single point of a clean slab, with the search for lower states, in the DFT code (64 atoms): 19 s on one H100.", "PBEsol states of a free atom in the DFT code (1 atoms): 16 s on 8 vCPUs (AMD EPYC).", "PBEsol points that settle a minimum, and its search for lower states, in the DFT code (65 atoms): 31 s on one H100.", "PBEsol points that settle a saddle, and its search for lower states, in the DFT code (65 atoms): 43 s on one H100.", "RPBE relaxation of a bulk metal in the DFT code (2 atoms): 8 s on 8 vCPUs (AMD EPYC).", "RPBE relaxation of a clean slab, 2 runs (64 atoms): 14 to 177 s each on 16 vCPUs (AMD EPYC).", "RPBE single point of a clean slab, with the search for lower states, in the DFT code (64 atoms): 19 s on one H100.", "RPBE states of a free atom in the DFT code (1 atoms): 16 s on 8 vCPUs (AMD EPYC).", "RPBE points that settle a minimum, and its search for lower states, in the DFT code (65 atoms): 29 s on one H100.", "RPBE points that settle a saddle, and its search for lower states, in the DFT code (65 atoms): 63 s on one H100."]}